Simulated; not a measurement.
{"formula": "CeOF", "space_group": "P4/nmm", "property": "orbital make-up of the electronic states", "method": {"name": "r²SCAN+U (U = 1 eV on Ce), with Löwdin's projections of the states", "program": "dft", "known_error": "We haven't tested it with a U on an f shell, and without a U another choice of orbitals often changes a share by 10 to 60% of itself, and typically moves a centre by 0.1 eV, or by 0.3 for an early metal's d and 0.7 for a metal's p."}, "notes": ["The DFT code projects the states on free atoms' orbitals, made orthogonal by Löwdin's method, and our own script averages over energy, so counts and shares are approximate.", "A shell's centre is the mean energy of the middle 80% of its filled states, over all its element's atoms, and its marks are the means around their 10% and 90% points. Its count includes its share of the bonds, so a formally empty shell has one too.", "What a shell has below the lowest energy that is counted, as in the 2s bands of N, O and F, is left out, so its count can be short.", "Energies are from the valence-band top, and states are counted down to −12 eV. A shell may have gaps between its marks, so its centre is a mean and needn't be a level. Weight in a distant band can pull a mark far out, and the centre too.", "The U lowers the filled states of the shell that it acts on and raises the empty ones, so these figures depend on its size.", "The shares of the highest filled and the lowest empty state are means over any states that are degenerate with them. Those within 0.3 eV can differ, since a flatter band nearby can outweigh that state.", "The rest of the states lies in shells that aren't named, such as most elements' outer s, or in no orbital, as between the atoms. Most metals' empty p shells aren't projected on, so their neighbours' counts and shares take in part of that weight.", "The d shell of Ce is wide enough to take in part of the neighbours' states, so its weight in the filled states can be too high.", "These states are calculated without spin–orbit coupling, which would split Ce 4f.", "The remaining notes are on the crystal's structure and ground state.", "In our tests on UO₂, CeO₂ and CeF₃, the gap in r²SCAN+U was about 1 to 3 eV too narrow (against the measured gaps in Chen and Kaltsoyannis, J. Phys. Chem. C 126, 11426, 2022; Lukens et al., Chemical Science, 2023; and Itoh et al., Journal of Luminescence, 2009).", "r²SCAN+U can choose the wrong magnetic order, or give one to a crystal that really has none."], "caution": "The crystal's structure or ground state is in some doubt; see the notes after the results.", "values": {"filled_shells": {"Ce 5d": {"electrons_per_atom": 1.1, "centre_eV": -5.24, "lower_mark_eV": -7.2, "upper_mark_eV": -3.8}, "Ce 4f": {"electrons_per_atom": 1.2, "centre_eV": -0.51, "lower_mark_eV": -4.1, "upper_mark_eV": -0.1}, "O 2p": {"electrons_per_atom": 4.7, "centre_eV": -4.12, "lower_mark_eV": -4.9, "upper_mark_eV": -3.3}, "F 2p": {"electrons_per_atom": 5.5, "centre_eV": -6.66, "lower_mark_eV": -7.3, "upper_mark_eV": -5.7}}, "shares_within_0.3_eV_of_the_valence_band_top_percent": {"Ce 4f": 97, "O 2p": 1, "Ce 5d": 1, "F 2p": 1}, "shares_within_0.3_eV_of_the_conduction_band_bottom_percent": {"Ce 4f": 94, "Ce 5d": 5, "O 2p": 1, "F 2p": 1, "the rest": 1}, "shares_of_the_highest_filled_state_percent": {"Ce 4f": 92, "O 2p": 4, "F 2p": 2, "Ce 5d": 1, "the rest": 1}, "shares_of_the_lowest_empty_state_percent": {"Ce 4f": 83, "Ce 5d": 14, "F 2p": 1, "O 2p": 1, "the rest": 1}, "other_spins_edge_below_the_valence_band_top_eV": 3.05, "other_spins_edge_above_the_conduction_band_bottom_eV": 0.44, "top_and_bottom_have_opposite_spins": false}, "structure": {"origin_choice": 2, "cell": {"a": 4.034, "c": 5.77}, "sites": [["Ce", "2c", 0.25, 0.25, 0.215], ["O", "2a", 0.75, 0.25, 0], ["F", "2b", 0.75, 0.25, 0.5]], "relaxed_in": "r²SCAN+U (U = 1 eV on Ce)", "starting_structure": "a calculated one from the Materials Project"}, "ground_state": {"method": "r²SCAN+U", "program": "dft", "energy_above_hull_meV_per_atom": 0, "magnetic_order": "ferromagnetic", "kind_of_order_is_decided_in_this_method": false}, "notes_on_the_results": {"notes": ["The remaining notes are on the crystal's structure and ground state.", "The magnetic order is undecided, since the lowest states are too close to rank with confidence.", "An order of the f orbitals shifts atoms by up to 0.04 Å, which is averaged out in the structure that is given.", "The electrons with a U may settle in several states, and this is the lowest that a search found in this cell."]}, "run_times": {"this_property": ["r²SCAN+U single point with density of states (6 atoms, 180 k-points, 1,960-point k-mesh for the density of states, spin-polarised): 61 s on 16 vCPUs (Intel Xeon)."]}}